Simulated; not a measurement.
{"formula": "ZrO2", "space_group": "P2_1/c", "property": "point defect", "of": {"defect": "As on Zr's site"}, "method": {"name": "r²SCAN supercell at one k-point, searched from several starting structures in PBEsol, corrected for its size, and set against HSE06's band edges, with the energies of the states that are stable or nearly so from a larger supercell of 144 atoms", "program": "VASP 6.6.1, with our DFT code for the band edges and the permittivity, and pydefect 0.10.1 for the correction", "known_error": "Twenty donors' levels were 0.15 eV from measured ones on average, but the seven deeper than 0.1 eV were 0.4 off and the worst 1.4; formation energies were 0.5 eV off for Schottky and Frenkel pairs, nearly all in halides, and a like calculation of neutral oxygen vacancies was 0.8 eV off; those tests had no larger supercell."}, "notes": ["Charges from +1 to −1 were calculated, in a supercell of 72 atoms whose images lie 9.6 Å apart. There, at one mean-value k-point, away from Γ, VASP relaxed 22 defect structures with PBEsol, and then, with r²SCAN, the best at each charge that the defect held. A relaxation stops, often at its first step in the second functional, once it is predicted to gain under 4 meV more in the first or 8 meV in the second, and that gain is counted. One that runs out of steps may have up to 50 meV left. The size correction (after Kumagai and Oba) uses a static permittivity of 17 to 23 by axis.", "The remaining notes are on the crystal's structure and ground state.", "The gap in r²SCAN is typically 20 to 30% too narrow, by our tests."], "caution": "Some of these results are doubtful; see the notes after them.", "structure": {"cell": {"a": 5.154, "b": 5.225, "c": 5.332, "beta": 99.41}, "sites": [["Zr", "4e", 0.2239, 0.0422, 0.2903], ["O", "4e", 0.0503, 0.7427, 0.5222], ["O", "4e", 0.4313, 0.1674, 0.6551]], "relaxed_in": "r²SCAN", "starting_structure": "a measured one from the Crystallography Open Database"}, "values": {"host_band_gap_eV": 5.21, "stable_charges": [1, -1], "transition_levels": [{"charges": "+1/-1", "above_valence_band_eV": 2.31, "below_conduction_band_eV": 2.89}], "formation_energy_with_fermi_level_at_valence_band_top_eV": {"+1": -0.93, "0": 1.78, "-1": 3.69}, "formation_energy_with_fermi_level_in_mid_gap_eV": 1.09, "growth_for_these_energies": {"favours_the_defect": "most", "chemical_potentials_from_elements_at_0_K_eV": {"As": -0.75, "Zr": -8.01}, "in_equilibrium_with": ["solid As₂O₃ from the Materials Project", "solid Zr₂O(AsO₄)₂ (structure by analogy)"]}, "capture_of_a_carrier": {"charge_before": 0, "captures": "hole", "zero_phonon_line_eV": 2.71, "relaxation_energy_eV": 1.71, "mean_phonon_energy_meV": 40, "huang_rhys_factor": 42.9, "classical_barrier_to_nonradiative_capture_eV": 0.15, "emission_peak_if_radiative_eV": 1.0, "emission_width_at_300_K_eV": 0.76}}, "ground_state": {"method": "r²SCAN", "program": "our DFT code", "energy_above_hull_meV_per_atom": 0, "magnetic_order": "none"}, "notes_on_the_results": {"notes": ["Aligned by the mean electrostatic potential, HSE06's valence-band top lies 0.70 eV below r²SCAN's, and its conduction-band bottom 0.36 eV above r²SCAN's, whose gap is 4.15 eV with the supercell's settings. Unless it is said below, a deep level stays put while those edges move, so its depth changes by that edge's shift.", "With r²SCAN, VASP also relaxed the states that are stable or nearly so in a larger supercell, of 144 atoms whose images lie 12.5 Å apart, and corrected them likewise. That changed their energies by +0.03 eV at +1, +0.01 eV at 0 and +0.02 eV at −1. The results include those changes, while the structures, the relaxation that follows a capture and any other state's energy are the first cell's. Counting from the valence-band top, the first cell alone gave (+1/−1) at 2.32 eV.", "The level (+1/−1) takes more than one electron at once (negative U), and there the charge 0 lies 0.40 eV higher.", "At a charge of +1, it has 6 O at 1.82 to 2.09 Å, where Zr had 7 O at 2.05 to 2.27 Å (of which 1 O is now 2.94 Å away), and lies 0.3 Å off the site. At a charge of −1, it has 3 O at 1.84 to 1.88 Å, where Zr had 7 O at 2.05 to 2.27 Å (of which 4 O are now 2.54 to 2.70 Å away), and lies 0.4 Å off the site.", "At a charge of 0 the defect can capture a hole from the valence-band top, which frees 2.71 eV. The atoms then move, by 3.8 amu^½ Å in mass-weighted distance, and give 1.71 eV to phonons, so the emission peaks at 1.00 eV. Of that relaxation, 0.31 eV is the correction for the cell's size, mostly for the ions' polarisation beyond it. The motion and its forces are only those within the cell. By the forces that set off that motion, the phonons' mean energy is 40 meV, and so the Huang–Rhys factor is 43. That makes the band 0.61 eV wide at half its height in the cold, and 0.76 eV at 300 K. The two states' parabolas cross 0.15 eV up, which is the classical barrier to capture without light. Any error in HSE06's gap passes into these energies. This capture is at the level (+1/0), 2.71 eV above the valence-band top and 2.50 eV below the conduction-band bottom. That isn't among the levels above, since the state at a charge of 0 misses being stable by 0.40 eV where it comes nearest. In that state, with one unpaired electron and 59% of the atoms' spin on one As and two O, it has 5 O at 1.81 to 2.40 Å, where Zr had 7 O at 2.05 to 2.27 Å (of which 2 O are now 2.39 to 2.75 Å away), and lies 0.3 Å off the site. Stiff modes rule the phonons' mean energy, so the Huang–Rhys factor is a lower bound. The hole is taken from its band's edge, though by this method it first traps itself in this crystal, by 0.38 eV, which would lower the zero-phonon line by as much. In our tests in GaN, this method's emission peaks were 0.15 to 0.9 eV too low.", "O₂ is taken as no richer than at 1000 K and 1 bar, and all else is at 0 K. With the Fermi level less than 0.93 eV above the valence-band top, or less than 1.51 eV below the conduction-band bottom, its energy is below zero, so it would form until it had pushed the Fermi level back.", "Only the nearest neighbours are listed, so longer bonds may be left out. HSE06 often makes so wide a gap too narrow, by a few tenths of an eV or, in the widest, by over 2 eV, so levels may lie further from one edge or both than is given, and one just inside the true gap may be missed. The edges' error also passes into the formation energies of charged states, and of those with a shallow or localised carrier.", "The functionals r²SCAN, HSE06 and DD-RSH-CAM agree that this defect can turn positive (a donor level) or negative (an acceptor level), and that it is stable at a charge of +1 and −1. A level counts here however deep it is, and needn't dope the crystal. The one level that can be compared is (+1/−1): r²SCAN, HSE06 and DD-RSH-CAM put it 44%, 44% and 48% of the way up their gaps, and differ by 4% of the gap. These results aren't independent: each hybrid starts from r²SCAN's structures and spins and tries no other charge, and r²SCAN takes HSE06's band edges.", "Across a series of dopants on Zr's site in this crystal, r²SCAN, HSE06 and DD-RSH-CAM mostly agree on the trend of the levels that all three give as values. Among 13 dopants, 30 pairs of those levels have the same charges and lie at least 5% of the gap apart in some functional, and all three put 29 of these pairs in the same order. That leaves out any level that one of them doesn't settle, on which they may agree less. On whether a dopant can turn positive, negative, both or neither anywhere in the gap, they agree for 10 of the 10 whose stable charges all three give."]}, "run_times": {"this_property": ["Our DFT code, r²SCAN single point (12 atoms, 72 k-points): 8 s on 4 vCPUs (AMD EPYC).", "Our DFT code, HSE06 single point with band energies (12 atoms, 40 k-points, bands at 5 k-points): 29 s on 16 vCPUs (AMD EPYC).", "Our DFT code, r²SCAN single point with band energies (12 atoms, 126 k-points, bands at 4 k-points): 7 s on 4 vCPUs (AMD EPYC).", "Our DFT code, r²SCAN DFPT Γ-point phonons, permittivity and Born charges with their ground state (12 atoms, 72 k-points, further k-points of its own for the field's response): 28 s on 16 vCPUs (Intel Xeon).", "pydefect, finite-size charge corrections, 32 runs: 1 to 6 s each on 4 vCPUs (AMD EPYC), summing to 93 s.", "Its runs, timed or not, include those on the perfect crystal, and any on an element, but not those behind its hull of competing phases."]}}